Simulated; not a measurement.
{"series": "On surfaces of HfO₂ that end in a halide, a metal atom takes 1 Me₂amd in exchange for the surface's halide", "what_changes": "the face or the site", "about": "These values are gathered from the members' own records, and the series may have further members that aren't given here. A pair of members is compared in the methods that have both. The methods disagree on it if two put it in opposite orders, each by more than any stated margin, and it's otherwise too close to tell if one is within that margin. Signs are counted likewise. A percentage is null where the mean size is within the margin. Agreement between methods doesn't show that they're right.", "quantities": [{"quantity": "the energy to take up the last ligand from its acid, in eV", "methods_and_checks": ["A model of a step in thermal atomic layer etching. Materials and reagents are varied systematically, so this pair needn't be a known or workable etch. Each value is the energy of its equation's right side less the left, so a large positive one is a very unfavourable step. What isn't in square brackets is a gas. Each gas is the one written molecule, though some would condense or form dimers, as those of Al and Ga do strongly. Plane-wave PAW DFT, with no zero-point terms. Learned potentials proposed the structures, r²SCAN+rVV10 converged them, and any other method is a single point on those. RPBE has no dispersion term, so can put a state that dispersion binds, as it does a large adsorbed molecule, far too high. This sort missed our check against the temperatures at which chlorosilanes and TiCl₄ begin to etch fluoride powders, which tests only an order. Over 17 cases, the energy of an atom's whole removal from one flat face in r²SCAN+rVV10 put 28 of 38 like pairs (74%) in the measured order, where the mark was 75% and chance gives 50%. Those cases rest on seven slabs, and no other ligand or sort of surface was tested. With two or more ligands on the atom, one search alone can miss a far lower form. "], "members": [{"member": "amorphous HfO₂ with 6.7 F per nm²", "note": "[surface] + H(Me₂amd) → [Hf with 1 Me₂amd] + HF. It starts from a rebuilt surface, 0.21 eV below the prepared one in r²SCAN+rVV10, in which the Hf atom has 5 F and 1 O as neighbours. An O and an F beside that atom have traded sites. Me₂amd is N,N'-dimethylacetamidinate. The whole face can rebuild to a lower form. Its own record lists a doubt.", "r²SCAN+rVV10": -0.09, "HSE06-D3(BJ)": -0.18, "rev-vdW-DF2": 0.01, "RPBE": 0.99, "ωB97M-V": -0.19}, {"member": "chlorinated monoclinic HfO₂(-111), with 9.2 Cl per nm²", "note": "[surface] + H(Me₂amd) → [Hf with 1 Me₂amd] + HCl. It starts from a rebuilt surface, 0.76 eV below the prepared one in r²SCAN+rVV10, in which the Hf atom has already come out onto the surface, 3.2 Å from its site, and has 5 Cl and 1 O as neighbours. Some O and Cl have also changed sites. Me₂amd is N,N'-dimethylacetamidinate. Its own record lists a doubt.", "r²SCAN+rVV10": -0.34, "HSE06-D3(BJ)": -0.34, "rev-vdW-DF2": -0.3, "RPBE": 0.39, "ωB97M-V": -0.47}, {"member": "fluorinated monoclinic HfO₂(-111), with 18.3 F per nm²", "note": "[surface] + H(Me₂amd) → [Hf with 1 Me₂amd] + HF. It starts from a rebuilt surface, 1.19 eV below the prepared one in r²SCAN+rVV10, in which the Hf atom has already come out onto the surface, 6.3 Å from its site, and has 6 F as neighbours. An O and an F have also traded sites 8 Å from that atom, which gives 0.2 eV of that gain. With 1 Me₂amd, 1 of the surface's own O has changed site. That state's energy includes this, on which the methods can differ much. With 1 Me₂amd, the Hf atom has moved 6.3 Å from its place in the rebuilt surface. Me₂amd is N,N'-dimethylacetamidinate. The whole face can rebuild to a lower form. Its own record lists a doubt.", "r²SCAN+rVV10": -0.5, "HSE06-D3(BJ)": -0.5, "rev-vdW-DF2": -0.2, "RPBE": 1.2, "ωB97M-V": -0.59}], "agreement": {"margin": 0.03, "all methods but RPBE": {"on_each_member's_sign": {"agree": 2, "disagree": 0, "too_close_to_tell": 1}, "on_each_pair's_order": {"agree": 2, "disagree": 1}}, "all methods": {"on_each_member's_sign": {"agree": 0, "disagree": 3}, "on_each_pair's_order": {"agree": 1, "disagree": 2}}, "HSE06-D3(BJ) against r²SCAN+rVV10": {"on_each_member's_sign": {"agree": 3, "disagree": 0}, "on_each_pair's_order": {"agree": 3, "disagree": 0}, "mean_difference": -0.03, "mean_absolute_difference_as_percent_of_the_mean_size": 9.7, "mean_absolute_difference_in_changes_between_members_as_percent_of_their_mean_size": 22.0}, "rev-vdW-DF2 against r²SCAN+rVV10": {"on_each_member's_sign": {"agree": 2, "disagree": 0, "too_close_to_tell": 1}, "on_each_pair's_order": {"agree": 2, "disagree": 1}, "mean_difference": 0.147, "mean_absolute_difference_as_percent_of_the_mean_size": 47.3, "mean_absolute_difference_in_changes_between_members_as_percent_of_their_mean_size": 63.4}, "ωB97M-V against r²SCAN+rVV10": {"on_each_member's_sign": {"agree": 3, "disagree": 0}, "on_each_pair's_order": {"agree": 3, "disagree": 0}, "mean_difference": -0.107, "mean_absolute_difference_as_percent_of_the_mean_size": 34.4, "mean_absolute_difference_in_changes_between_members_as_percent_of_their_mean_size": 9.8}, "RPBE against r²SCAN+rVV10": {"on_each_member's_sign": {"agree": 0, "disagree": 3}, "on_each_pair's_order": {"agree": 1, "disagree": 2}, "mean_difference": 1.17, "mean_absolute_difference_as_percent_of_the_mean_size": 377.4, "mean_absolute_difference_in_changes_between_members_as_percent_of_their_mean_size": 236.6}}}, {"quantity": "the energy for the atom to leave with its ligands, in eV", "methods_and_checks": ["A model of a step in thermal atomic layer etching. Materials and reagents are varied systematically, so this pair needn't be a known or workable etch. Each value is the energy of its equation's right side less the left, so a large positive one is a very unfavourable step. What isn't in square brackets is a gas. Each gas is the one written molecule, though some would condense or form dimers, as those of Al and Ga do strongly. Plane-wave PAW DFT, with no zero-point terms. Learned potentials proposed the structures, r²SCAN+rVV10 converged them, and any other method is a single point on those. RPBE has no dispersion term, so can put a state that dispersion binds, as it does a large adsorbed molecule, far too high. This sort missed our check against the temperatures at which chlorosilanes and TiCl₄ begin to etch fluoride powders, which tests only an order. Over 17 cases, the energy of an atom's whole removal from one flat face in r²SCAN+rVV10 put 28 of 38 like pairs (74%) in the measured order, where the mark was 75% and chance gives 50%. Those cases rest on seven slabs, and no other ligand or sort of surface was tested. With two or more ligands on the atom, one search alone can miss a far lower form. "], "members": [{"member": "amorphous HfO₂ with 6.7 F per nm²", "note": "[Hf with 1 Me₂amd] → [vacancy] + HfF₃(Me₂amd). It starts from a rebuilt surface, 0.21 eV below the prepared one in r²SCAN+rVV10, in which the Hf atom has 5 F and 1 O as neighbours. An O and an F beside that atom have traded sites. Around the vacancy, 1 of the surface's own O has changed site. That state's energy includes this, on which the methods can differ much. The whole face can rebuild to a lower form. Its own record lists a doubt.", "r²SCAN+rVV10": 4.81, "HSE06-D3(BJ)": 4.58, "rev-vdW-DF2": 3.86, "RPBE": 1.43, "ωB97M-V": 5.0}, {"member": "chlorinated monoclinic HfO₂(-111), with 9.2 Cl per nm²", "note": "[Hf with 1 Me₂amd] → [vacancy] + HfCl₃(Me₂amd). It starts from a rebuilt surface, 0.76 eV below the prepared one in r²SCAN+rVV10, in which the Hf atom has already come out onto the surface, 3.2 Å from its site, and has 5 Cl and 1 O as neighbours. Some O and Cl have also changed sites. Around the vacancy, 1 of the surface's own O has changed site. That state's energy includes this, on which the methods can differ much. Its own record lists a doubt.", "r²SCAN+rVV10": 2.55, "HSE06-D3(BJ)": 2.78, "rev-vdW-DF2": 2.12, "ωB97M-V": 2.85}, {"member": "fluorinated monoclinic HfO₂(-111), with 18.3 F per nm²", "note": "[Hf with 1 Me₂amd] → [vacancy] + HfF₃(Me₂amd). It starts from a rebuilt surface, 1.19 eV below the prepared one in r²SCAN+rVV10, in which the Hf atom has already come out onto the surface, 6.3 Å from its site, and has 6 F as neighbours. An O and an F have also traded sites 8 Å from that atom, which gives 0.2 eV of that gain. With 1 Me₂amd, 1 of the surface's own O has changed site. That state's energy includes this, on which the methods can differ much. With 1 Me₂amd, the Hf atom has moved 6.3 Å from its place in the rebuilt surface. The whole face can rebuild to a lower form. Its own record lists a doubt.", "r²SCAN+rVV10": 3.47, "HSE06-D3(BJ)": 3.22, "rev-vdW-DF2": 2.63, "RPBE": 0.28, "ωB97M-V": 3.6}]}, {"quantity": "the energy of the whole removal from this site, in eV", "methods_and_checks": ["A model of a step in thermal atomic layer etching. Materials and reagents are varied systematically, so this pair needn't be a known or workable etch. Each value is the energy of its equation's right side less the left, so a large positive one is a very unfavourable step. What isn't in square brackets is a gas. Each gas is the one written molecule, though some would condense or form dimers, as those of Al and Ga do strongly. Plane-wave PAW DFT, with no zero-point terms. Learned potentials proposed the structures, r²SCAN+rVV10 converged them, and any other method is a single point on those. RPBE has no dispersion term, so can put a state that dispersion binds, as it does a large adsorbed molecule, far too high. This sort missed our check against the temperatures at which chlorosilanes and TiCl₄ begin to etch fluoride powders, which tests only an order. Over 17 cases, the energy of an atom's whole removal from one flat face in r²SCAN+rVV10 put 28 of 38 like pairs (74%) in the measured order, where the mark was 75% and chance gives 50%. Those cases rest on seven slabs, and no other ligand or sort of surface was tested. With two or more ligands on the atom, one search alone can miss a far lower form. "], "members": [{"member": "amorphous HfO₂ with 6.7 F per nm²", "note": "[surface] + H(Me₂amd) → [vacancy] + HfF₃(Me₂amd) + HF. It starts from a rebuilt surface, 0.21 eV below the prepared one in r²SCAN+rVV10, in which the Hf atom has 5 F and 1 O as neighbours. An O and an F beside that atom have traded sites. Around the vacancy, 1 of the surface's own O has changed site. That state's energy includes this, on which the methods can differ much. The whole face can rebuild to a lower form. Its own record lists a doubt.", "r²SCAN+rVV10": 4.72, "HSE06-D3(BJ)": 4.4, "rev-vdW-DF2": 3.87, "RPBE": 2.43, "ωB97M-V": 4.81}, {"member": "chlorinated monoclinic HfO₂(-111), with 9.2 Cl per nm²", "note": "[surface] + H(Me₂amd) → [vacancy] + HfCl₃(Me₂amd) + HCl. It starts from a rebuilt surface, 0.76 eV below the prepared one in r²SCAN+rVV10, in which the Hf atom has already come out onto the surface, 3.2 Å from its site, and has 5 Cl and 1 O as neighbours. Some O and Cl have also changed sites. Around the vacancy, 1 of the surface's own O has changed site. That state's energy includes this, on which the methods can differ much. Its own record lists a doubt.", "r²SCAN+rVV10": 2.21, "HSE06-D3(BJ)": 2.45, "rev-vdW-DF2": 1.82, "ωB97M-V": 2.38}, {"member": "fluorinated monoclinic HfO₂(-111), with 18.3 F per nm²", "note": "[surface] + H(Me₂amd) → [vacancy] + HfF₃(Me₂amd) + HF. It starts from a rebuilt surface, 1.19 eV below the prepared one in r²SCAN+rVV10, in which the Hf atom has already come out onto the surface, 6.3 Å from its site, and has 6 F as neighbours. An O and an F have also traded sites 8 Å from that atom, which gives 0.2 eV of that gain. The whole face can rebuild to a lower form. Its own record lists a doubt.", "r²SCAN+rVV10": 2.97, "HSE06-D3(BJ)": 2.72, "rev-vdW-DF2": 2.43, "RPBE": 1.48, "ωB97M-V": 3.01}]}]}